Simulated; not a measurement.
{"title": "A matched pair for the selective deposition of HfO₂: Hf(MeCp)₂Me(OMe), with no inhibitor, on Cu(111) and on SiOCH", "precursor": "Hf(MeCp)₂Me(OMe) [methoxo(methyl)bis(methylcyclopentadienyl)hafnium]", "series": ["Selective deposition: each precursor, with no inhibitor, on two surfaces. The first is bare Cu(111), and the second is methylated amorphous SiO₂ (a model of SiOCH), with 2.8 Si–CH₃ and 1.4 OH per nm²", "Selective deposition: Hf(MeCp)₂Me(OMe) [methoxo(methyl)bis(methylcyclopentadienyl)hafnium], with no inhibitor, on two surfaces. The first is bare Cu(111), and the second is each member in turn"], "method": "Plane-wave PAW DFT, on periodic slabs. Learned potentials quenched any glass and proposed the poses and paths, and r²SCAN+rVV10 refined the lowest, so it gives the structures, bond lengths and charges. The other functionals' energies are single points on those structures, with hybrids only where the slab has a gap. A lower pose or path may exist, and only a few sorts of first reaction were searched.", "known_errors": "Such calculations failed our test of whether they predict a measured selectivity. A kinetic rule, which we fixed beforehand, turned their energies into a call of growth on one surface, on the other, or with no selectivity. It was right for 22 of 50 published cases (44%), where always saying “no selectivity” is right for 25. Of the 25 selective cases it got 6 and had 3 backwards, and it called 9 of the other 25 selective. Where all the functionals agreed it was right for 19 of 38. On 24 further cases it got 11, as does that same guess. This tests the slabs, the energies and that rule together, and says nothing of any one energy's accuracy. The simpler comparisons of rates that are given here weren't tested themselves, and neither they nor the methods' agreement should be read as a forecast of whether or where a film grows. Each surface is one small, ideal patch, which is taken to stay as it is. A rate is that of the most reactive site that was found, however scarce, so a face with few such sites can seem as reactive as one with many. Steps, grain boundaries, dirt, later reactions, the precursor's decomposition in the gas and the growth of nuclei are left out, so a ratio of first steps' rates isn't a film's selectivity. This method's transition states missed our check against measurements: r²SCAN+rVV10 put 18 of 19, mostly of small molecules on silicon and metals, lower against the gas than experiments do, and was off by 0.38 eV on average (76% of their mean size, or 3.7 decades in a rate at 250 °C), and rev-vdW-DF2 by 0.30 eV (59%). A second check judged r²SCAN+rVV10's mean errors by pass marks that we fixed beforehand. Its measurements are mostly of small molecules, and its desorptions mostly of weakly bound ones, near 200 K. The 55 free-energy barriers to desorption from metals were 22% off, mostly too high, which passes, but is no better than guessing one value for all (rev-vdW-DF2 was 30% off, mostly too low, and misses). Without Au and Ag r²SCAN+rVV10's error is 32%, which would miss. The 31 on bare oxides and graphite were 18% off, which passes (rev-vdW-DF2 was 29% off, and misses). The 20 prefactors of desorption were 1.5 decades off, mostly too high, which only just passes, but is no better than guessing one value for all. The 16 free-energy barriers to a first reaction on metals were 26% off, mostly too low, which misses (rev-vdW-DF2 was 26% off, mostly too low, and misses). The 14 free-energy barriers to a layer's decomposition on metals were 51% off, mostly too high, which misses, and is no better than guessing one value for all (rev-vdW-DF2 was 50% off, and misses). The worst was four times too high, in a perfect layer that left its fragments no free site, and 3 more layers gave no value. The 10 chances that a precursor reacts at a collision were 4.2 decades off, too high in 8, which misses, and is no better than guessing one value for all (rev-vdW-DF2 was 4.0 decades off, too high in 8, and misses). About half of those references are our estimates from the dose that saturates a face, whereas the calculation is for its best site. The 12 chances that H₂ or CH₄ reacts at a collision with a metal were 1.6 decades off, too high in 12, which passes (rev-vdW-DF2 was 1.0 decades off, too high in 10, and passes). The 43 full layers' densities were 27% off, which misses. On metals the outcome was right for 42 of 43 molecules that react on heating, and 18 of 27 that leave whole, which misses. Another 5 of its slowest cases hadn't ended. No rate was checked for a precursor of Mo, Ru or Hf, on a native oxide, or for any precursor on a layer. The SiOCH slab may not be in its lowest form. ", "definitions": "Energies are electronic ones, in eV, with no zero-point term. A binding energy, a top and a reaction energy count from the surface and the molecule apart, and are negative where they lie lower. A reaction's top is its highest saddle, or what stands in for one, and its products may lie higher still. Its barrier is that top above the whole molecule's bound state, as it's given. No barrier was searched between that state and the gas or a path's start, so the desorption barrier is taken as the binding's size. A reaction's values are those of the site where its path was followed, and its product may lie lower at another. A table of the fastest reaction's rates takes each method's own fastest at each temperature. A star marks what is bound to the surface, and ·H a molecule or ligand that has taken up a hydrogen.", "rates": {"about": "Rates are by transition-state theory, from each named method's energies on r²SCAN+rVV10's structures, with a value for each temperature. The spread is the range of the methods' logarithms. rev-vdW-DF2 and optB88-vdW are close kin, so their agreement shows little. Gases are ideal, with their translation, rigid rotation, symmetry number and spin. Calculated vibrations are r²SCAN+rVV10's harmonic ones, of the whole molecule and of the surface's light atoms that it engages. A small imaginary one counts as real, and any under 50 cm⁻¹ is raised to that. Estimated vibrations come from a rule of ours, which turns a gas's rigid motions into soft vibrations and is fitted to calculated ones, so their prefactors are only typical ones. On 919 calculated states, most of them outside that fit, it misses the free energy's thermal part by 12% on average (about 13-fold in a rate at 280 °C), and by far more with bulky ligands, so it's shifted to match a like calculated state where there is one. Every site is taken to cover 0.2 nm², to match the calculated one, to ignore its neighbours and to trap each molecule that strikes it while it's empty. Desorption follows from that by detailed balance. “At once” marks a constant over kT/h, about 10¹³ s⁻¹, where this theory fails and no spread is given. A reaction's rate is how fast an unreacted site is converted for good, if that were its only reaction. A product can fall back until its by-product leaves, or until a further step uses it up, which is assumed to take a second. Only the time that a site spends unreacted is counted, so a rate can exceed that step's. An H atom that splits off an arriving molecule on a metal is assumed not to return. The rate includes the wait for a molecule, so it can't exceed the collisions, and methods that all reach that limit may still differ on the barrier. Tunnelling, other conformers and a weakly bound molecule's free gliding are left out, so the spread isn't the whole error. These are single steps on an ideal face, and not rates of growth.", "celsius": [150, 250, 350], "pressures_Pa": {"precursor": 10}}, "surfaces": {"Cu(111)": {"is": "bare Cu(111)", "work_function_eV": {"r²SCAN+rVV10": 4.94}}, "SiOCH": {"is": "methylated amorphous SiO₂ (a model of SiOCH), with 2.8 Si–CH₃ and 1.4 OH per nm²", "note": "This is one patch of 1.5 nm² of one glass, whose sites differ from each other and from other patches'. It has strained small rings, and hollows about 5 Å deep. Its methyls are all on top, where a real low-k film also has them inside, and often pores.", "slab's_band_edges_from_the_vacuum_eV": {"r²SCAN+rVV10": {"highest_filled": -7.73, "lowest_empty": -1.43}, "HSE06-D3(BJ)": {"highest_filled": -8.57, "lowest_empty": -1.24}}}}, "precursor_on_the_clean_surfaces": {"Cu(111)": {"cell": "1.48 nm², 108 atoms before the gas, 3×3 k-points and 540 eV", "whole_molecule": {"held_by": "no bond or hydrogen bond, going by distances", "shortest_distances_Å": {"its H to the face's Cu": 1.98}, "bader_charge_of_the_bound_molecule_e": 0.03, "binding_energy_eV": {"r²SCAN+rVV10": -1.19, "rev-vdW-DF2": -0.87, "optB88-vdW": -1.08, "spread": "0.32 eV (27%)"}, "vibrations": "calculated", "desorption": {"log10_prefactor_per_second_at_250_C": 18.1, "log10_rate_constant_per_second": {"r²SCAN+rVV10": [4.6, 7.2, 9.0], "rev-vdW-DF2": [8.3, 10.2, 11.5], "optB88-vdW": [5.9, 8.3, 9.8], "spread": [3.7, 3.0, 2.5]}}}, "fastest_reaction_by_r²SCAN+rVV10_at_250_C": {"equation": "Hf(MeCp)₂Me(OMe) → C₁₄H₁₉HfO* + H*, by C–H scission", "doubts": ["Some of these results are doubtful; see the notes after them."], "sort": "scission of one of its C–H bonds", "lengths_at_its_top_Å": {"C–H, parting": 1.7}, "bader_charge_of_the_gas's_atoms_at_its_end_e": -0.62, "barrier_eV": {"r²SCAN+rVV10": 1.13, "rev-vdW-DF2": 1.34, "optB88-vdW": 1.42, "spread": "0.29 eV (26%)"}, "reaction_energy_eV": {"r²SCAN+rVV10": -1.23, "rev-vdW-DF2": -0.53, "optB88-vdW": -0.6, "spread": "0.70 eV (57%)"}, "vibrations": "calculated", "log10_prefactor_per_second_at_250_C": 10.9, "notes_on_the_results": {"doubts": ["By r²SCAN+rVV10 at 250 °C its H could return within a second, so its rate holds only if that H is carried off.", "Its reaction energy is that of a lower form of the product, to which no way was calculated."]}}, "log10_rate_of_the_fastest_reaction_per_site_per_second": {"r²SCAN+rVV10": [-1.3, -1.9, -2.1], "rev-vdW-DF2": [-7.6, -6.8, -6.2], "optB88-vdW": [-6.1, -5.6, -5.2], "spread": [6.3, 4.9, 4.1]}, "other_reactions": [{"equation": "Hf(MeCp)₂Me(OMe) → Hf(MeCp)₂(OMe)* + Me*", "doubts": ["Some of these results are doubtful; see the notes after them."], "r²SCAN+rVV10": {"reaction_energy_eV": -1.2}, "notes_on_the_results": {"doubts": ["Its top is a constrained structure, and no saddle.", "At 250 °C its product mostly falls back."]}}]}, "SiOCH": {"cell": "1.45 nm², 109 atoms before the gas, 1×1 k-points and 540 eV", "whole_molecule": {"held_by": "1 hydrogen bond between its O and the face's H", "shortest_distances_Å": {"its O to the face's H": 1.61}, "its_most_stretched_bond": "Hf–O, by 4%", "bader_charge_of_the_bound_molecule_e": 0.05, "binding_energy_eV": {"r²SCAN+rVV10": -1.08, "rev-vdW-DF2": -1.0, "optB88-vdW": -1.32, "HSE06-D3(BJ)": -1.21, "ωB97M-V": -1.16, "spread": "0.32 eV (30%)"}, "vibrations": "calculated", "desorption": {"log10_prefactor_per_second_at_250_C": 20.4, "log10_rate_constant_per_second": {"r²SCAN+rVV10": [8.8, 11.0, 12.5], "rev-vdW-DF2": [9.8, 11.8, "at once"], "optB88-vdW": [5.9, 8.7, 10.5], "HSE06-D3(BJ)": [7.2, 9.8, 11.5], "ωB97M-V": [7.8, 10.2, 11.8], "spread": [3.9, 3.1, null]}}}, "fastest_reaction_by_r²SCAN+rVV10_at_250_C": {"equation": "O–H* + Hf(MeCp)₂Me(OMe) → O–Hf(MeCp)₂Me* + MeOH", "sort": "exchange of its OMe with the face's O–H", "lengths_at_its_top_Å": {"O–H, parting": 1.26, "H–O, forming": 1.13, "Hf–O, forming": 2.64}, "barrier_eV": {"r²SCAN+rVV10": 0.54, "rev-vdW-DF2": 0.55, "optB88-vdW": 0.53, "HSE06-D3(BJ)": 0.57, "ωB97M-V": 0.54, "spread": "0.04 eV (7%)"}, "reaction_energy_with_the_by_product_in_the_gas_eV": {"r²SCAN+rVV10": -0.53, "rev-vdW-DF2": -0.44, "optB88-vdW": -0.7, "HSE06-D3(BJ)": -0.72, "ωB97M-V": -0.69, "spread": "0.28 eV (53%)"}, "the_same_with_the_product_settled_to_a_lower_form_which_the_rates_do_not_use_eV": {"r²SCAN+rVV10": -0.81, "rev-vdW-DF2": -0.75, "optB88-vdW": -1.03, "HSE06-D3(BJ)": -1.05, "ωB97M-V": -0.98, "spread": "0.30 eV (37%)"}, "desorption_barrier_of_the_by_product_eV": {"r²SCAN+rVV10": 0.19, "rev-vdW-DF2": 0.14, "optB88-vdW": 0.26, "HSE06-D3(BJ)": 0.11, "ωB97M-V": 0.22, "spread": "0.15 eV (79%)"}, "vibrations": "calculated", "log10_prefactor_per_second_at_250_C": 12.1}, "log10_rate_of_the_fastest_reaction_per_site_per_second": {"r²SCAN+rVV10": [1.6, 0.4, -0.4], "rev-vdW-DF2": [0.5, -0.4, -1.1], "optB88-vdW": [4.0, 2.8, 1.7], "HSE06-D3(BJ)": [2.8, 1.4, 0.5], "ωB97M-V": [2.5, 1.2, 0.3], "spread": [3.5, 3.2, 2.8]}, "other_reactions": [{"equation": "O–H* + Hf(MeCp)₂Me(OMe) → O–Hf(MeCp)₂(OMe)* + CH₄", "r²SCAN+rVV10": {"reaction_energy_with_the_by_product_in_the_gas_eV": -2.48}}]}}, "comparison": {"about": "These are calculated steps on ideal slabs, and no forecast of whether or where a film grows, even where the methods agree. A rule that we built on such steps called 22 of 50 published cases of selective deposition rightly (44%), where always saying “no selectivity” gets 25. What follows comes from the same states as the rates above. The precursor's uptake is how often an empty site gains it for at least a second. Where the bound molecule stays that long, every collision is assumed to count, less any that a calculated saddle before that state turns back. Otherwise it's the collisions times the chance of its likeliest reaction that leaves its central atom there. It has a range where a product can fall back or carry that atom off, or where the whole molecule, if it ignored its neighbours, would fill most sites but leaves within a second, as the further step that uses that state up takes a second or no time. Where r²SCAN+rVV10 has a by-product leave within that second, its calculated exit is the further step, and gives no range.", "log10_of_the_precursor's_uptake_on_Cu(111)_over_that_on_SiOCH": {"r²SCAN+rVV10": ["-2.7 to 2.4", "-2.3 to 2.7", "-1.7 to 2.5"], "rev-vdW-DF2": ["-8.1 to 0.1", "-6.4 to 0.3", "-5.2 to 0.5"], "optB88-vdW": ["-10.1 to -1.9", "-8.5 to -1.8", "-6.9 to -1.4"], "spread": [7.4, 6.2, 5.2]}, "at_250_C": "By r²SCAN+rVV10, on Cu(111) the precursor is taken up by reacting (Hf(MeCp)₂Me(OMe) → C₁₄H₁₉HfO* + H*, by C–H scission), at about 10^-2 s⁻¹, or at very roughly 10^3 s⁻¹ if the product of another path (Hf(MeCp)₂Me(OMe) → Hf(MeCp)₂(OMe)* + Me*), which can fall back, is used up at once. On Cu(111) that holds only if the H that it loses doesn't return. On SiOCH the precursor is taken up by reacting (O–H* + Hf(MeCp)₂Me(OMe) → O–Hf(MeCp)₂Me* + MeOH), at about 10^0 s⁻¹. Its calculated uptake is left undecided between the two by r²SCAN+rVV10 and rev-vdW-DF2, but at least tenfold faster on SiOCH by optB88-vdW."}, "run_times": {"about": "Measured hours of all the calculations that this pair draws on, most of which other records share. A card is a GPU.", "programs": ["dft", "dft", "PET-MAD-S 1.6.0", "dft-python", "simple-dftd3 1.7"], "r²SCAN+rVV10": {"core_hours": 1759.2}, "rev-vdW-DF2": {"core_hours": 73.97}, "optB88-vdW": {"core_hours": 62.25}, "HSE06-D3(BJ)": {"core_hours": 1.16, "card_hours": 0.04}, "ωB97M-V": {"core_hours": 6.75, "card_hours": 0.1}, "searches, and other runs": {"core_hours": 232.08, "card_hours": 0.08}}}